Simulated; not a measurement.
{"formula": "Zr10Si7", "space_group": "P-31m", "property": "surface energy and work function", "of": {"face": "(0 0 0 1)", "terminations": ["2 Zr, with Zr3Si3 at 1.40 Å beneath it as cut", "Zr3Si3, with Zr2Si at 1.43 Å beneath it as cut"]}, "method": {"name": "r²SCAN on a slab", "program": "dft", "known_error": "In our r²SCAN tests, work functions were 0.2 eV too low on average and up to 0.7 (37 faces of 16 crystals), and five elements' mean surface energies within 21% of measurement; compounds' are untested."}, "notes": ["The surface stress is rough: in our test on one face of a metal, it went from 0.8 to 1.9 N/m with the mesh and the thickness.", "The cut breaks 24.6 Zr–Zr (2.83 to 3.48 Å) and 21.1 Zr–Si (2.89 to 2.98 Å) bonds per nm², for the two new faces together.", "The slab's two sides differ, so its energy and stress are their means, and any pair of numbers is in the order of the terminations.", "The slab is bare and stoichiometric. A learned potential (PET-OMat) chose its cut and starting positions, from which r²SCAN relaxed it, with its middle held. A reconstruction may have been missed, and no other thickness was tried."], "values": {"mean_surface_energy_J_per_m2": 1.75, "work_function_eV": [2.84, 3.74], "mean_tensile_surface_stress_averaged_over_directions_N_per_m": 1.1, "outer_atoms_move_out_from_slab_middle_A": [{"Zr": -0.09}, {"Si": -0.09, "Zr": -0.13}]}, "structure": {"cell": {"a": 8.102, "c": 5.665}, "sites": [["Zr", "2c", "1/3", "2/3", 0], ["Zr", "2d", "1/3", "2/3", 0.5], ["Zr", "6k", 0.2639, 0, 0.2581], ["Si", "1a", 0, 0, 0], ["Si", "6k", 0.3893, 0, 0.7533]], "relaxed_in": "r²SCAN", "starting_structure": "a guess, made by putting other elements into another crystal's structure, and relaxing or resizing it with learned potentials", "slab": {"atoms": 34, "thickness_A": 11.3, "surface_cell": {"a": 8.1, "b": 8.1, "gamma": 120.0}}}, "ground_state": {"method": "r²SCAN", "program": "dft", "energy_above_hull_meV_per_atom": 77, "magnetic_order": "none"}, "notes_on_the_results": {"notes": ["Another cut of this face gives 1.76 J/m²."]}, "run_times": {"this_property": ["The learned potential PET-OMat, first guess at the structure, which DFT may not use (17 atoms): 7 s on 4 vCPUs (Intel Xeon).", "The learned potential PET-OMat, screening and relaxations of candidate slabs, 3 runs (at most 112 atoms): from 60 s (1 face) to 2.4 min (13 faces) on 16 vCPUs, summing to 4.9 min.", "r²SCAN relaxation in a fixed cell, 4 runs (cell with vacuum): from 16 s (34 atoms, 25 k-points, 5 steps) to 2.0 min (51 atoms, 20 k-points, 6 steps) on 16 vCPUs, summing to 4.5 min.", "r²SCAN single point, 8 runs: from 17 s (17 atoms, 588 k-points) to 2.4 min (68 atoms, 28 k-points, cell with vacuum) on 16 vCPUs (Intel Xeon), summing to 10 min.", "Together these used 5.2 vCPU-hours.", "These runs were for 4 cuts of its faces together."]}}